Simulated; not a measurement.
{"formula": "LaMg2AuIn", "space_group": "I4mm", "property": "Bader charges", "method": {"name": "r²SCAN, with Bader's analysis of the density", "program": "our DFT code", "known_error": "In our tests on over 100 crystals, our DFT code's and VASP's mean charges of an element differed by 0.01 e in the median, and by about 0.3 e at most, in perchlorates, where our DFT code's match a calculation with all the electrons."}, "notes": ["A Bader charge is not an oxidation state: in a salt it's usually smaller, and in an alloy it also counts how the atoms share the space.", "Our own script averages the atoms' charges, and gives any maximum of the density on a bond between two like atoms of a non-metal or metalloid to those atoms.", "Electrons between the atoms, as in an electride, count as an atom's unless the density has a maximum there.", "The values leave out spin–orbit coupling."], "values": {"mean_charges_e": {"La": 1.52, "Mg": 1.42, "Au": -2.51, "In": -1.84}, "mean_basin_volumes_Å3": {"La": 25.6, "Mg": 8.1, "Au": 41.4, "In": 41.5}}, "structure": {"cell": {"a": 4.47, "c": 12.472}, "sites": [["La", "2a", 0, 0, 0], ["Mg", "4b", 0, 0.5, 0.2393], ["Au", "2a", 0, 0, 0.612], ["In", "2a", 0, 0, 0.3919]], "relaxed_in": "r²SCAN", "starting_structure": "a calculated one from the Open Quantum Materials Database"}, "ground_state": {"method": "r²SCAN", "program": "our DFT code", "energy_above_hull_meV_per_atom": 49, "magnetic_order": "none"}, "run_times": {"this_property": ["Our DFT code, r²SCAN single point with Bader charges (5 atoms, 800 k-points): 20 s on 4 vCPUs (AMD EPYC)."]}}